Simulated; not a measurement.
{"formula": "V4O7F5", "space_group": "P1", "property": "Bader charges", "method": {"name": "r²SCAN+U (U = 1 eV on V), with Bader's analysis of the density", "program": "our DFT code", "known_error": "In our tests on over 100 crystals, our DFT code's and VASP's mean charges of an element differed by 0.01 e in the median, and by about 0.3 e at most, in perchlorates, where our DFT code's match a calculation with all the electrons."}, "notes": ["Sites are numbered by element in the order of the structure's list, and are given only where an element's atoms differ by 0.05 e or more.", "A Bader charge is not an oxidation state: in a salt it's usually smaller, and in an alloy it also counts how the atoms share the space.", "Our own script averages the atoms' charges, and gives any maximum of the density on a bond between two like atoms of a non-metal or metalloid to those atoms.", "The remaining notes are on the crystal's structure and ground state.", "r²SCAN+U can choose the wrong magnetic order, or give one to a crystal that really has none.", "A U can give moments to a compound with one d electron that really has none, as it does the metal SrVO₃, and VO₂, whose ions really pair."], "caution": "The crystal's structure or ground state is in some doubt; see the notes after the results.", "structure": {"cell": {"a": 5.066, "b": 5.217, "c": 7.421, "alpha": 88.02, "beta": 89.57, "gamma": 88.63}, "sites": [["V", "1a", 0, 0, 0], ["V", "1a", 0.06, 0.9926, 0.4949], ["V", "1a", 0.4739, 0.5205, 0.9287], ["V", "1a", 0.5554, 0.4859, 0.4284], ["O", "1a", 0.108, 0.0105, 0.7086], ["O", "1a", 0.2279, 0.7099, 0.0043], ["O", "1a", 0.2966, 0.7966, 0.4259], ["O", "1a", 0.4189, 0.5094, 0.717], ["O", "1a", 0.6155, 0.5078, 0.2156], ["O", "1a", 0.7329, 0.2344, 0.4998], ["O", "1a", 0.9286, 0.0111, 0.2105], ["F", "1a", 0.2284, 0.3045, 0.4149], ["F", "1a", 0.3212, 0.2081, 0.0077], ["F", "1a", 0.7167, 0.7982, 0.911], ["F", "1a", 0.797, 0.7319, 0.5123], ["F", "1a", 0.8055, 0.3057, 0.917]], "relaxed_in": "r²SCAN+U (U = 1 eV on V)", "starting_structure": "a calculated one from the Materials Project"}, "values": {"mean_charges_e": {"V": 2.36, "O": -0.85, "F": -0.69}, "charges_of_unlike_sites_e": {"V1": 2.27, "V2": 2.39, "V3": 2.39, "V4": 2.38, "O1": -0.82, "O2": -0.92, "O3": -0.88, "O4": -0.8, "O5": -0.81, "O6": -0.88, "O7": -0.84}, "mean_basin_volumes_Å3": {"V": 6.7, "O": 14.5, "F": 13.3}}, "ground_state": {"method": "r²SCAN+U", "program": "our DFT code", "energy_above_hull_meV_per_atom": 41, "magnetic_order": "antiferromagnetic"}, "notes_on_the_results": {"notes": ["The remaining notes are on the crystal's structure and ground state.", "Another structure of this formula, one from the Materials Project in space group P1 too but with its atoms arranged differently, lies 30 meV per atom below the crystal."]}, "run_times": {"this_property": ["Our DFT code, r²SCAN+U single point with Bader charges (32 atoms, 96 k-points, spin-polarised): 2.5 min on 16 vCPUs (Intel Xeon)."]}}